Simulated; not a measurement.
{"fragment": "Si2H6", "formula": "Si2H6", "covered_by": "CO*, 6 in the cell, or 6.2 a nm²", "face": "CsCl-type RuSi(110)", "about": "Part of a network of reactions for the thermal atomic layer deposition of RuSi on itself. The slab was cut from the crystal at rev-vdW-DF2's lattice (a = 2.931 Å), and is 6.3 Å thick, with its lowest 50% of atoms held and Ru and Si outermost. In rev-vdW-DF2 it had the lowest surface energy of 8 endings of 5 low-index faces that aren't polar, each in its smallest cell, at chemical potentials midway between those of the film's equilibria with its two neighbouring solids. In rev-vdW-DF2's tests of this slab with Cl, CO and an adatom, a finer k-mesh than the energies' moved an energy of adsorption by up to 0.03 eV (1.5%), a wider cell (where the site was the same) by 0.02 eV (1.1%), and more held layers by 0.04 eV (2.2%), where the percentages are of those energies' mean size. The film is taken to be this form of the crystal, though it may grow in another, or be amorphous.", "method": "Plane-wave PAW DFT in our DFT code. rev-vdW-DF2 made the structures and vibrations, from starts that learned potentials proposed, and r²SCAN+rVV10, optB88-vdW and RPBE are single points on those structures. optB88-vdW is close kin to rev-vdW-DF2, so their agreement shows little. RPBE has no dispersion, so it binds large fragments too weakly, to the slab and to each other. A star marks what is adsorbed. Energies are electronic, with no zero-point energy unless they say so. PET-MAD ran with D3 dispersion. The slab is Ru32Si32, with its lowest 32 atoms held, in a cell of 0.97 nm² by 25 Å, with a dipole correction. Its k-mesh is 2×2 shifted for structures and 3×3 for energies, which are extrapolated from a Gaussian smearing of 0.2 eV. Each energy had a search for lower electronic states. rev-vdW-DF2's also tested for a magnet, and the other methods have spin only where it found one. In a bond or a structure the slab's atoms are marked (s) and the layer's (l), and z is from the slab's highest atom under the layer alone. Atoms count as bonded within 1.22 times the sum of their covalent radii plus 0.1 Å, and hollows of different stacking aren't told apart. Wavenumbers are with the slab held still, so by the reduced mass the stretch of a bond to one of its atoms is too low, by up to about half where that atom is much the lighter. The layer is held still too, so the stretch of a heavy atom's bond to one of its light atoms can be several times too low. The layer's copies are spectators, and whatever the equation names is added to them. Every structure has that same count, which stay whole on the slab but are arranged anew, and its energy is taken against the layer alone, as its own search arranged it, which needn't be the lowest way. What is added can squeeze the spectators into the rest of a small cell, which can cost more than on a wide face at this coverage. Only a metal atom that is added, bare or in a complex, may bond to spectators, and not if one of its ligands is their like. Any other bond to one counts as another species, and so as another step. Whether such a layer would form, or last at a process's temperature, isn't tested here.", "the_layer_alone_in_rev-vdW-DF2": {"copies_by_their_bonds": {"C to 1 Ru": 6}}, "known_errors": ["Against 9 binding energies of H, O and small molecules on Ru, Rh and Ir, derived from measurements, the mean absolute error was 0.33 eV (29% of the mean size) in rev-vdW-DF2, 0.49 (43%) in r²SCAN+rVV10, 0.33 (29%) in optB88-vdW and 0.29 (25%) in RPBE. In rev-vdW-DF2, all of them were too strong. RPBE's error is mostly that of NH₃ and two alkanes, which it binds too weakly or not at all. In rev-vdW-DF2, 7 differences between them of over 0.2 eV (0.61 on average) were 25% off, and 100% had the right sign. So rev-vdW-DF2 missed our pass mark (0.2 eV and 25%, with differences under 50% off and 85% right in sign). Trends between faces are barely tested. No measured case had a halogen, a precursor or a large ligand, or was on Mo or a compound.", "That check is of clean faces. Among spectators only two values were checked, water's binding among O on Ru and CO's barrier to burning among O on Rh (with 0.44 of a layer, against the measured 0.5), and the mean absolute error was 0.18 eV (20% of the mean size) in rev-vdW-DF2, 0.33 (37%) in r²SCAN+rVV10, 0.18 (21%) in optB88-vdW and 0.27 (30%) in RPBE. These are too few for a pass.", "A lower arrangement may exist. A fragment that is no step's reactant has seldom had such a start.", "Of 161 random states and tops on covered faces, a search twice as long from another seed found one lower by over 0.1 eV for 29 (18%), by 1.12 eV at most, and only a higher one for 25. It found one for 1 of the 2 that had none.", "In 14 random cases with no spin in the narrower cells, VASP's r²SCAN+rVV10 gave the saddles' heights over their two ends within 0.008 eV of this program's on average (1.0% of their mean size), and 0.04 eV at worst."], "search": "The learned potential PET-MAD relaxed 56 starts, and then 32 changes to the lowest. The starts brought the free molecule down onto the layer or into a hole in it, or took its poses from the clean face, so a lower form may lie behind a barrier. Some were set aside, as it broke up (10 starts). Another learned potential relaxed the lowest again. DFT relaxed 5 of the proposed structures. The given state is from one that was taken from the path of a step.", "reaction": "Si2H6(g) → Si2H6*", "its_energy_eV": {"covered": {"rev-vdW-DF2": -0.7, "r²SCAN+rVV10": -0.95, "optB88-vdW": -0.47, "RPBE": 0.9, "range": "1.85 eV, 245% of their mean size (0.48 eV without RPBE)", "signs": "differ, but only by RPBE's"}}, "entrance": "PET-MAD pressed the molecule through the layer onto the slab and lifted it off in several ways, and DFT relaxed only the highest point of the lowest one or two, with the height of its centre held and springs that keep its bonds from stretching far, which can raise it. A point whose layer then moved by over 0.8 Å is passed over, so the easiest way in may be lower. It lay 4.4 Å from the slab, and at -0.16 eV against the free molecule in rev-vdW-DF2. So no clear barrier over the gas was seen, but the potential may hide one further in.", "in_rev-vdW-DF2": {"bonded": "Si to 1 Ru and 1 Si; Si to 2 Ru and 1 Si; H to 1 Ru", "bonded_on_the_clean_face": "Si to 2 Ru (×2); H to 1 Ru (×2)", "bonds_to_the_slab_Å": {"Si1–Ru(s)": [2.52], "Si1–Si(s)": [2.77], "Si5–Ru(s)": [2.45, 2.48], "Si5–Si(s)": [2.63], "H6–Ru(s)": [1.7]}, "own_bonds_Å": {"Si1–H2": 1.49, "Si1–H3": 1.52, "Si1–H4": 1.49, "Si1–Si5": 2.68, "Si5–H6": 1.74, "Si5–H7": 1.5, "Si5–H8": 1.49}, "bader_charge_e": 0.23, "bader_charges_e": {"Si1": 2.0, "H2": -0.64, "H3": -0.66, "H4": -0.61, "Si5": 1.76, "H6": -0.38, "H7": -0.6, "H8": -0.63}, "work_function_eV": {"the_layer_alone": 5.67, "with_it": 5.38}, "wavenumbers_cm-1": "139 163 176 193 269 281 367 427 455 503 532 632 672 875 927 956 977 1091 1693 1997 2091 2139 2156 2160", "to_the_nearest_spectators_Å": ["H3–C(l) 2.51", "H6–C(l) 2.58", "H2–C(l) 3.03"]}, "doubts": ["Some of these results are doubtful; see the notes after them."], "notes_on_the_results": {"doubts": ["In rev-vdW-DF2 2 of 5 starts of Si2H6* didn't stay as they were. The lowest of those became SiH3SiH2* + H*, 0.37 eV below the given state, which may be short-lived.", "On PET-MAD 10 of 56 starts of Si2H6* broke up, so it may split where it reaches the slab, as most of those starts put it in a ready hole in the layer. Its state is only the lowest that stayed whole.", "On PET-MAD 32 of 40 starts of Si2H6* on the clean face broke up, so it may split as it lands. Its state is only the lowest that stayed whole."]}, "run_times": ["a search for a fragment's layers with the learned potential PET-MAD (92 atoms): 1,372 s on 16 vCPUs (AMD EPYC).", "anneals by molecular dynamics, and relaxations with a learned potential, and not DFT (76 atoms): 104 s on one shared H100.", "relaxations with a learned potential, and not DFT, 2 runs (76 to 84 atoms): 1 to 3 s each on one shared H100.", "rev-vdW-DF2 relaxation of a slab in our DFT code, 10 runs (76 to 84 atoms): 40 to 184 s each on 16 vCPUs (AMD EPYC, Intel Xeon).", "rev-vdW-DF2 single point on a slab in our DFT code, with a search for lower electronic states, 8 runs (76 to 84 atoms): 21 to 397 s each on 16 vCPUs (AMD EPYC, Intel Xeon).", "a search for a fragment's poses with the learned potential PET-MAD (72 atoms): 243 s on 16 vCPUs (AMD EPYC).", "a search for a fragment's poses among spectators with the learned potential PET-MAD (84 atoms): 765 s on 16 vCPUs (AMD EPYC).", "r²SCAN+rVV10 single point on a slab in our DFT code, with a search for lower electronic states, 4 runs (76 to 84 atoms): 98 to 241 s each on 16 vCPUs (AMD EPYC, Intel Xeon).", "optB88-vdW single point on a slab in our DFT code, with a search for lower electronic states, 4 runs (76 to 84 atoms): 35 to 77 s each on 16 vCPUs (AMD EPYC, Intel Xeon).", "RPBE single point on a slab in our DFT code, with a search for lower electronic states, 4 runs (76 to 84 atoms): 34 to 78 s each on 16 vCPUs (AMD EPYC, Intel Xeon).", "rev-vdW-DF2 force constants of an adsorbate by finite differences in our DFT code, 2 runs (84 atoms): 372 to 393 s each on 16 vCPUs (Intel Xeon).", "rev-vdW-DF2 relaxation with a molecule's height held in our DFT code, with the learned potential PET-MAD choosing the steps, 2 runs (84 atoms): 54 to 55 s each on 16 vCPUs (AMD EPYC)."]}